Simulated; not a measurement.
{"formula": "Am(CO3)F", "space_group": "P-62m", "property": "Bader charges", "method": {"name": "r²SCAN, with Bader's analysis of the density", "program": "our DFT code", "known_error": "In our tests on over 100 crystals, our DFT code's and VASP's mean charges of an element differed by 0.01 e in the median, and by about 0.3 e at most, in perchlorates, where our DFT code's match a calculation with all the electrons."}, "notes": ["A Bader charge is not an oxidation state: in a salt it's usually smaller, and in an alloy it also counts how the atoms share the space.", "Our own script averages the atoms' charges, and gives any maximum of the density on a bond between two like atoms of a non-metal or metalloid to those atoms.", "The values leave out spin–orbit coupling.", "The remaining notes are on the crystal's structure and ground state.", "Nearly all the compounds of Am from which the hull is built are copies of like elements' compounds, so a missing competing phase is likelier than usual.", "A partly filled 5f shell has several states in r²SCAN, and a calculation can end in one that is up to 0.1 eV per atom above the lowest, with another gap and another ranking of the magnetic orders. In our tests against measurement, r²SCAN bound trivalent americium too weakly, by about 0.8 eV for each Am atom, and tetravalent by 0.4. So it can make americium divalent where it really isn't.", "The ground state's moments on americium are the spins alone, without the orbital moments that spin–orbit coupling brings. In trivalent americium, the usual kind, the orbital moment cancels the spin, so americium may really have no moment.", "r²SCAN puts the filled 5f levels of americium too high and the empty ones too low, so the real gap may be much wider than r²SCAN's, as it was by 1.5 to 2 eV in our tests of three dioxides.", "r²SCAN can choose the wrong magnetic order, or give one to a crystal that really has none."], "caution": "The crystal's structure or ground state is in some doubt; see the notes after the results.", "structure": {"cell": {"a": 7.119, "c": 4.849}, "sites": [["Am", "3f", 0.3245, 0, 0], ["C", "3g", 0.6061, 0, 0.5], ["O", "3g", 0.4251, 0, 0.5], ["O", "6i", 0.6916, 0, 0.2682], ["F", "1a", 0, 0, 0], ["F", "2c", "1/3", "2/3", 0]], "relaxed_in": "r²SCAN", "starting_structure": "a guess, made by putting other elements into another crystal's structure, with its cell estimated from like compounds, by learned potentials and a fit to DFT's volumes"}, "values": {"mean_charges_e": {"Am": 2.3, "C": 2.39, "O": -1.31, "F": -0.78}, "mean_basin_volumes_Å3": {"Am": 16.6, "C": 3.0, "O": 13.1, "F": 11.8}}, "ground_state": {"method": "r²SCAN", "program": "our DFT code", "energy_above_hull_meV_per_atom": 0, "magnetic_order": "ferrimagnetic", "kind_of_order_is_decided_in_this_method": false}, "notes_on_the_results": {"notes": ["The remaining notes are on the crystal's structure and ground state.", "The magnetic order is undecided, since the lowest states are too close to rank with confidence.", "The gap depends on the order: in r²SCAN and on the same k-points, another state, with a net moment of 6.0 μB per formula unit, has a gap that is 0.20 eV narrower.", "In its magnetic order, a distortion shifts atoms by up to 0.02 Å, which is averaged out in the structure that is given."]}, "run_times": {"this_property": ["Our DFT code, r²SCAN single point with Bader charges (18 atoms, 288 k-points, spin-polarised): 2.5 min on 16 vCPUs (Intel Xeon)."]}}